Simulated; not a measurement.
{"formula": "Mn2FeV3(PO4)6", "space_group": "P1", "property": "relaxed structure and formation energy", "method": {"name": "r²SCAN+U (U = 1.7 eV on Mn, 2.5 eV on Fe and 1 eV on V)", "program": "dft", "known_error": "On oxides and halides with a U in our tests, it missed measured formation enthalpies by 0.03 eV per atom and volumes by 1% on average. Its competing phases and elements may have used one too. Put on one zero, their energies agreed within 0.13 meV per atom in nine of ten, but about one magnetic run in fifty ended in another state."}, "notes": ["A learned potential took the relaxation's first steps, and DFT finished it. No distortion of lower symmetry was looked for, except any that an order of spins or orbitals brings, so the crystal may be unstable against one.", "The hull is built from a list of measured and predicted phases of these elements, in the same method. Most of those were relaxed by a learned potential and then loosely by DFT, which in a few left the potential's cell as it was.", "The energies of the metals with a U, and of O₂, F₂ and Cl₂, each have a shift that is fitted to measured formation enthalpies.", "A label such as Mn1 counts that element's sites, in the structure's order.", "The formation energy is relative to Mn's fitted energy, Fe's fitted energy, V's fitted energy, black P (measured enthalpies usually start from red P or else from white P, which lies higher) and O₂'s fitted energy.", "Our list of phases has no other structure of this formula, so none was compared.", "The relaxed crystal is itself among the listed phases, one from the Materials Project.", "Its gap is called direct or indirect in the zone of the magnetic cell, which is twice as large as the crystal's primitive cell and folds its bands.", "In our tests on oxides, the gap in r²SCAN with a U missed measured ones by 0.5 eV on average, and was about as often too wide as too narrow.", "r²SCAN+U can choose the wrong magnetic order, or give one to a crystal that really has none.", "With a U, an order of the d orbitals can distort a crystal far more than it really does."], "caution": "Some of these results are doubtful; see the notes after them.", "values": {"formation_energy_eV_per_atom": -2.443, "energy_above_hull_meV_per_atom": 0, "band_gap_eV": 0.53, "gap_is_direct": true, "least_direct_gap_eV": 0.53, "density_g_per_cm3": 3.37, "volume_Å3_per_atom": 12.18, "magnetic_order": "antiferromagnetic", "kind_of_order_is_decided_in_this_method": false, "net_moment_μB_per_formula_unit": 0.0, "dimensions_of_bonding": 3, "is_polar": true, "nearest_neighbours_Å": {"P–O": 1.5, "V–O": 1.86, "Fe–O": 1.92, "Mn–O": 2.19}, "neighbours": {"Mn1 and Mn2": "6 O at 2.19 to 2.25 Å", "Fe": "6 O (3 at 1.92, 2 at 2.09 and 1 at 2.10 Å) [FeO₆ octahedron, angles 78 to 100°]", "V1 and V2": "6 O at 1.86 to 1.98 Å [VO₆ octahedron, angles 81 to 97°]", "V3": "6 O at 1.93 to 2.07 Å [VO₆ octahedron, angles 80 to 97°]", "P1, P2, P3, P4, P5 and P6": "4 O at 1.50 to 1.56 Å", "O1, O5, O6, O9, O10, O13, O14, O18 and O22": "1 P at 1.50 to 1.54 Å and 1 V at 1.86 to 1.97 Å (P–O–V 152 to 155°)", "O2, O17 and O21": "1 P at 1.51 Å and 1 Fe at 1.92 Å (P–O–Fe 150 to 151°)", "O3, O7, O8, O11, O12, O15, O16, O20 and O23": "1 P at 1.53 to 1.56 Å, 1 V at 1.97 to 2.07 Å and 1 Mn at 2.19 to 2.25 Å", "O4, O19 and O24": "1 P at 1.53 Å, 1 Fe at 2.09 to 2.10 Å and 1 Mn at 2.19 to 2.21 Å"}, "shortest_distances_of_other_pairs_Å": {"Mn–V": 2.97, "Mn–Fe": 3.02}, "lowest_mixture_of_other_formulas": [{"formula": "Mn(VO)2(PO4)2", "space_group": "P2_1/c", "share_of_atoms": 0.278, "formation_energy_eV_per_atom": -2.49, "structure_is_by_analogy": true}, {"formula": "Mn2P2O7", "space_group": "C2/m", "share_of_atoms": 0.204, "formation_energy_eV_per_atom": -2.459}, {"formula": "VP2O7", "space_group": "P-1", "share_of_atoms": 0.185, "formation_energy_eV_per_atom": -2.462, "structure_is_from": "Alexandria"}, {"formula": "VPO4", "space_group": "Cmcm", "share_of_atoms": 0.167, "formation_energy_eV_per_atom": -2.574, "structure_is_from": "the Materials Project"}, {"formula": "FePO4", "space_group": "P-1", "share_of_atoms": 0.167, "formation_energy_eV_per_atom": -2.197, "structure_is_from": "the Materials Project"}], "energy_above_that_mixture_meV_per_atom": 0}, "structure": {"cell": {"a": 8.498, "b": 8.506, "c": 8.525, "alpha": 60.18, "beta": 60.32, "gamma": 60.31}, "sites": [["Mn", "1a", 0, 0, 0], ["Mn", "1a", 0.499, 0.5, 0.4973], ["Fe", "1a", 0.8542, 0.8554, 0.8543], ["V", "1a", 0.1432, 0.1444, 0.1434], ["V", "1a", 0.3549, 0.3563, 0.3548], ["V", "1a", 0.6426, 0.641, 0.6405], ["P", "1a", 0.0424, 0.4576, 0.7489], ["P", "1a", 0.2486, 0.9607, 0.5402], ["P", "1a", 0.4563, 0.7508, 0.0418], ["P", "1a", 0.5401, 0.2497, 0.9601], ["P", "1a", 0.749, 0.0424, 0.4564], ["P", "1a", 0.9593, 0.5406, 0.2475], ["O", "1a", 0.0054, 0.3817, 0.1786], ["O", "1a", 0.0131, 0.6183, 0.801], ["O", "1a", 0.0643, 0.262, 0.9149], ["O", "1a", 0.0865, 0.9522, 0.7325], ["O", "1a", 0.1171, 0.4934, 0.3189], ["O", "1a", 0.1806, 0.0066, 0.3809], ["O", "1a", 0.2379, 0.4334, 0.5836], ["O", "1a", 0.2601, 0.9164, 0.0677], ["O", "1a", 0.3197, 0.1186, 0.4934], ["O", "1a", 0.381, 0.1821, 0.0038], ["O", "1a", 0.4115, 0.7669, 0.5494], ["O", "1a", 0.4314, 0.5845, 0.2378], ["O", "1a", 0.4872, 0.7014, 0.8798], ["O", "1a", 0.4935, 0.3202, 0.1176], ["O", "1a", 0.5505, 0.4127, 0.766], ["O", "1a", 0.5836, 0.2385, 0.4323], ["O", "1a", 0.6171, 0.8022, 0.0145], ["O", "1a", 0.6974, 0.8807, 0.4864], ["O", "1a", 0.7332, 0.0876, 0.951], ["O", "1a", 0.7656, 0.5494, 0.4087], ["O", "1a", 0.8013, 0.0123, 0.6174], ["O", "1a", 0.8812, 0.4904, 0.6945], ["O", "1a", 0.9149, 0.0664, 0.2612], ["O", "1a", 0.9521, 0.7335, 0.0851]], "relaxed_in": "r²SCAN+U (U = 1.7 eV on Mn, 2.5 eV on Fe and 1 eV on V)", "before_relaxation": {"source": "a calculated one from the Materials Project", "space_group": "R3", "cell": {"a": 8.638, "c": 21.14}, "sites": [["Mn", "3a", 0, 0, 0], ["Mn", "3a", 0, 0, 0.4991], ["Fe", "3a", 0, 0, 0.1441], ["V", "3a", 0, 0, 0.3546], ["V", "3a", 0, 0, 0.6432], ["V", "3a", 0, 0, 0.8553], ["P", "9b", 0.0409, 0.3739, 0.9155], ["P", "9b", 0.0423, 0.667, 0.4151], ["O", "9b", 0.0042, 0.1992, 0.1882], ["O", "9b", 0.0189, 0.1837, 0.92], ["O", "9b", 0.022, 0.8367, 0.4194], ["O", "9b", 0.1418, 0.4717, 0.976], ["O", "9b", 0.1428, 0.6704, 0.4754], ["O", "9b", 0.1448, 0.6701, 0.3549], ["O", "9b", 0.1679, 0.6895, 0.7427], ["O", "9b", 0.1685, 0.4837, 0.2461]]}}, "notes_on_the_results": {"notes": ["The crystal's structure is within 0.1 Å of space group R3.", "The crystal's relaxation began in space group R3 with 36 atoms in the primitive cell, and didn't keep that symmetry.", "Through its 6 O, Mn1 shares faces with 1 Fe and 1 V, and corners with 6 P. Through its 6 O, Mn2 shares faces with 2 V, and corners with 6 P. Through its 6 O, Fe shares a face with 1 Mn, and corners with 6 P. Through its 6 O, each V shares a face with 1 Mn, and corners with 6 P. Through its 4 O, each P shares corners with 2 Mn, 1 Fe and 3 V.", "The FePO₄ in the mixture lies 17 meV per atom below a measured form, which is in space group P3_121 (COD 1518115).", "The magnetic order is undecided, since the lowest states are too close to rank with confidence.", "Occupations of the d shells' natural orbitals, out of 1 for each spin, with U = 2.5 eV on Fe and 1.7 eV on Mn and 1 eV on V: Mn1, majority 1.00 × 2, 0.99 × 3 and minority 0.07 × 2, 0.02 × 3; Mn2, majority 1.00 × 2, 0.99 × 3 and minority 0.07 × 2, 0.02 × 3; Fe, majority 1.00, 0.99 × 4 and minority 0.21 × 2, 0.11, 0.10, 0.08; V3, majority 0.98, 0.97, 0.23, 0.21, 0.14 and minority 0.20, 0.19, 0.10, 0.08, 0.06. Other sites are left out.", "The electrons with a U may settle in several states, and this is the lowest that a search found in this cell. The orbitals with a U have less symmetry than the starting structure, and the atoms were free to follow."]}, "run_times": {"relaxation_and_ground_state": ["The learned potential PET-OMat, first guess at the structure, which DFT may not use (36 atoms): 20 s on 4 vCPUs (Intel Xeon).", "r²SCAN+U single point (36 atoms, 3×3×3 k-mesh, spin-polarised): 40 s on 16 vCPUs (AMD EPYC).", "r²SCAN+U search for the lowest filling of the orbitals, 2 runs (36 atoms, spin-polarised, light settings): 19 min (8 k-points) and 30 min (9 k-points) on 4 vCPUs (AMD EPYC).", "r²SCAN+U search for the lowest filling of the orbitals (72 atoms, 4 k-points, spin-polarised, light settings): 81 s on 16 vCPUs (AMD EPYC).", "r²SCAN+U single point, 80 runs (spin-polarised): from 37 s (72 atoms, 8 k-points, light settings) to 10 min (72 atoms, 96 k-points) on 16 vCPUs, summing to 2.1 h.", "r²SCAN+U relaxation, 10 runs (spin-polarised): from 3.2 min (36 atoms, 108 k-points, 2 steps) to 9.2 min (36 atoms, 98 k-points, 13 steps) on 16 vCPUs (AMD EPYC), summing to 55 min.", "r²SCAN+U relaxation (72 atoms, 96 k-points, spin-polarised, 2 steps): 6.5 min on 32 vCPUs (AMD EPYC).", "r²SCAN+U single point with band energies, 2 runs (72 atoms, 96 k-points, spin-polarised): 9.5 min (bands at 92 k-points) and 13 min (bands at 124 k-points) on 16 vCPUs (AMD EPYC).", "Together these used 61 vCPU-hours."]}}